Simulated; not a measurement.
{"material": "amorphous SiO₂/largely crystalline HfO₂ with an oxide layer of Ba", "family": "dipole layers between amorphous silica and largely crystalline hafnia", "design": {"dopant": "Ba", "codopant": null, "share": 50}, "added_cations_1e14_per_cm2": {"Ba": 7.26}, "method": "Learned potentials made this structure. NEP89 quenched the two films, and PET-MAD relaxed them, and then, with every mass set to 25 u, melted the middle of the stack at 5000 K, held it at 3200 K for 4.5 ps, cooled it to 1400 K in 9 ps and then to 100 K, and relaxed it. r²SCAN at 500 eV (PAW, Γ point, dipole correction) then relaxed it for up to 12 steps, towards 0.12 eV/Å. Atoms tagged 0 stayed where the potentials put them, and those tagged 2 moved as one body. The undoped stacks' and crystalline oxides' values were calculated beforehand in the DFT code, with the same PAW files. A threshold shift is the vacuum step of a blank, which is the same stack with a layer of HfO₂, less this stack's.", "check_against_measurements": "This method missed its check: for six elements, differences between mean shifts were 0.32 V off, where 0.25 was allowed and predicting no change gives 0.44. That supports a large change's direction, and not its size. The other quantities are unchecked. No measured shift was compared for Ba.", "limits": "There is no silicon channel, gate metal or fixed charge, and the layer was put at the interface by hand. The potentials have no explicit long-range electrostatics. PET-MAD's energies favour large dipoles more than r²SCAN's do, so it probably exaggerates differences between layers. The slab's free faces can set its gap. The melt's height is fixed by an assumed volume for each oxide, which the added thickness mostly repeats.", "note": "This is one small glass. Its step scatters from glass to glass by 0.6 to 1.2 V, depending on the layer, so only the mean of many is a prediction. A state's shares are as the DFT code divides it among the atoms, and another division would give other shares.", "zero_of_the_shifts": "The blank only adds HfO₂ to HfO₂, which should shift nothing, yet its vacuum step lies 0.26 ± 0.05 V from that of the stack with no layer, for an unknown cause. So the zero of these shifts is unsure by about that much, and those from the blank were mostly more negative than the measured ones.", "threshold_shift_of_all_cells_V": {"mean": -1.329, "standard_error": 0.079, "cells": 126, "mean_from_the_stack_with_no_layer": -1.066}, "r2SCAN": {"vacuum_step_hafnia_less_silica_eV": 0.32, "slab_gap_eV": 3.491, "highest_filled_state_shares": {"O": 0.94, "Si": 0.0, "Hf": 0.04, "Ba": 0.02}, "lowest_empty_state_shares": {"O": 0.69, "Si": 0.28, "Hf": 0.0, "Ba": 0.02}, "threshold_shift_V": -1.905, "largest_force_left_eV_per_angstrom": 0.07, "dopants": {"Ba": {"effective_coordination_number": 5.84, "oxygen_bond_angstrom": 2.71, "share_of_its_oxygens_on_Si": 0.43, "share_of_its_oxygens_on_Hf": 0.69}}, "Si_O_Si_bridges": 44, "oxygens_on_one_Si": 8, "O_O_bonds": 0}, "structure_from_the_learned_potentials": {"cell_angstrom": [10.5, 10.5, 30.0], "elements": "O O Si O O O O Si O O O Si O O O Si O Si Si O O O O O O O Si O Si Si O O O Si O O Si O Si O Si O O O O Si O O Si O Si O O O O Si O O Si O O Si Si O O Si Si O Si Si O O O Hf O Hf O Hf Hf Hf Hf Hf O O O O O Hf O O O O O O O Hf O Hf O Hf O Hf O O Hf O Hf O Hf O O O Hf O O O O Hf O O O O O Hf O Hf Hf O O O Hf O Hf O O O O Hf O Hf O O O O Ba Ba O Ba Ba O Ba Ba Ba O O O O O Ba O", "tags": "0111011001111001111101001101100101010000011001100000110001111011000011011112221212222212111212112221222111221211112221221212112112111111222221211111111111111111", "positions_angstrom": [[8.967, 6.445, 8.422], [9.613, 1.123, 13.312], [1.513, 2.712, 11.899], [5.132, 6.75, 9.988], [9.405, 0.626, 8.309], [10.036, 5.882, 12.775], [9.319, 4.72, 10.537], [9.169, 3.607, 6.554], [5.308, 5.463, 5.595], [6.284, 6.816, 12.562], [7.93, 9.778, 12.508], [8.734, 1.457, 14.656], [2.685, 10.354, 18.388], [7.286, 8.563, 8.186], [1.901, 3.538, 7.836], [9.533, 10.213, 12.559], [7.736, 10.232, 9.926], [2.036, 4.327, 9.193], [9.304, 10.23, 9.62], [2.665, 9.72, 10.026], [4.008, 9.13, 7.675], [3.545, 4.838, 9.402], [6.119, 5.39, 8.027], [0.86, 5.498, 9.096], [6.325, 1.128, 11.357], [7.204, 1.955, 14.223], [3.455, 10.267, 8.671], [2.372, 9.228, 12.666], [2.555, 10.35, 11.562], [6.698, 5.622, 6.476], [3.082, 10.198, 5.513], [10.012, 0.021, 11.02], [2.336, 0.606, 7.847], [6.915, 10.124, 11.293], [7.866, 4.524, 6.128], [3.969, 0.616, 11.785], [9.377, 0.523, 6.682], [7.292, 7.122, 6.12], [1.704, 3.716, 6.233], [3.676, 7.601, 5.38], [1.979, 0.696, 6.252], [1.534, 1.114, 11.748], [3.769, 5.363, 12.203], [3.804, 6.419, 7.56], [4.608, 0.813, 9.193], [4.181, 3.855, 12.299], [8.047, 4.047, 12.799], [8.884, 2.026, 6.229], [8.414, 7.812, 9.097], [9.402, 3.874, 8.139], [4.685, 5.792, 8.751], [0.396, 0.261, 6.104], [1.718, 3.384, 10.442], [5.378, 3.595, 13.402], [2.661, 4.949, 5.67], [9.754, 5.168, 9.044], [0.123, 4.007, 5.871], [7.052, 4.424, 15.295], [6.956, 3.565, 13.945], [5.767, 8.998, 11.17], [7.707, 7.396, 10.48], [7.172, 8.71, 6.552], [9.477, 4.529, 12.159], [4.611, 3.01, 10.937], [8.358, 9.813, 6.183], [4.127, 9.036, 6.059], [3.829, 6.07, 5.977], [2.122, 2.226, 5.676], [6.176, 7.385, 11.097], [4.877, 1.435, 10.716], [5.762, 9.239, 5.886], [9.752, 8.704, 9.26], [7.582, 2.43, 17.932], [10.067, 6.783, 17.541], [7.287, 4.089, 21.021], [3.766, 9.442, 23.086], [0.265, 5.56, 24.566], [2.013, 1.605, 24.189], [3.921, 8.957, 17.217], [7.262, 4.198, 23.096], [5.604, 8.026, 20.412], [2.014, 6.857, 24.194], [9.004, 5.608, 22.614], [7.266, 8.005, 24.62], [9.002, 0.357, 22.602], [0.264, 8.003, 24.616], [7.549, 7.078, 20.521], [0.264, 4.194, 23.091], [10.237, 6.842, 20.207], [1.502, 1.887, 19.453], [2.16, 5.397, 20.187], [5.517, 8.327, 22.805], [3.745, 9.166, 21.022], [2.013, 5.607, 22.61], [2.352, 7.768, 19.076], [2.569, 0.304, 20.34], [7.262, 2.752, 24.618], [7.264, 9.444, 23.086], [9.01, 3.081, 22.802], [8.658, 5.316, 20.437], [9.013, 8.327, 22.802], [0.263, 9.442, 23.087], [7.258, 0.31, 24.56], [9.147, 8.626, 18.422], [9.003, 8.555, 20.353], [0.436, 9.239, 20.945], [9.01, 1.607, 24.188], [5.512, 3.081, 22.804], [1.06, 3.849, 19.211], [5.515, 5.609, 22.612], [10.368, 4.152, 20.805], [2.799, 3.063, 12.874], [3.366, 1.886, 17.926], [0.076, 8.104, 16.076], [3.765, 0.308, 24.559], [2.015, 3.078, 22.799], [0.264, 2.751, 24.611], [3.286, 5.935, 18.539], [5.511, 0.358, 22.6], [3.764, 8.002, 24.616], [5.355, 8.922, 18.713], [2.014, 8.328, 22.802], [8.641, 5.384, 18.439], [5.516, 6.856, 24.198], [4.765, 6.393, 19.792], [1.338, 8.507, 14.607], [5.512, 1.603, 24.189], [2.537, 9.569, 15.722], [4.87, 1.021, 17.101], [0.256, 0.31, 24.558], [8.507, 3.831, 16.979], [3.171, 3.907, 18.228], [1.62, 7.256, 20.756], [7.272, 9.547, 20.885], [2.305, 1.98, 16.274], [1.17, 5.646, 17.795], [7.261, 5.561, 24.576], [9.013, 6.858, 24.198], [3.761, 2.75, 24.618], [3.764, 4.194, 23.093], [2.011, 0.355, 22.606], [10.284, 8.983, 13.252], [3.764, 5.56, 24.568], [3.776, 6.973, 16.908], [1.771, 6.836, 11.622], [4.272, 0.822, 14.645], [9.436, 5.664, 16.052], [0.317, 0.514, 17.19], [8.408, 7.204, 14.194], [5.272, 9.053, 15.789], [6.527, 1.767, 20.36], [1.147, 4.256, 15.395], [7.098, 10.304, 17.338], [0.167, 3.393, 12.469], [9.412, 2.721, 15.394], [2.094, 6.799, 14.208], [4.022, 1.5, 20.059], [8.751, 0.123, 15.515], [4.681, 6.559, 14.544], [10.334, 3.316, 17.754]]}, "structure_after_r2SCAN": {"cell_angstrom": [10.5, 10.5, 30.0], "elements": "O O Si O O O O Si O O O Si O O O Si O Si Si O O O O O O O Si O Si Si O O O Si O O Si O Si O Si O O O O Si O O Si O Si O O O O Si O O Si O O Si Si O O Si Si O Si Si O O O Hf O Hf O Hf Hf Hf Hf Hf O O O O O Hf O O O O O O O Hf O Hf O Hf O Hf O O Hf O Hf O Hf O O O Hf O O O O Hf O O O O O Hf O Hf Hf O O O Hf O Hf O O O O Hf O Hf O O O O Ba Ba O Ba Ba O Ba Ba Ba O O O O O Ba O", "tags": "0111011001111001111101001101100101010000011001100000110001111011000011011112221212222212111212112221222111221211112221221212112112111111222221211111111111111111", "positions_angstrom": [[8.967, 6.445, 8.422], [9.472, 1.294, 13.258], [1.486, 2.768, 11.906], [5.126, 6.776, 9.961], [9.405, 0.626, 8.309], [9.993, 5.964, 12.757], [9.295, 4.754, 10.53], [9.169, 3.607, 6.554], [5.308, 5.463, 5.595], [6.231, 6.868, 12.547], [7.875, 9.849, 12.478], [8.648, 1.648, 14.637], [2.601, 10.754, 18.329], [7.286, 8.563, 8.186], [1.901, 3.538, 7.836], [9.45, 10.364, 12.55], [7.695, 10.251, 9.893], [2.035, 4.327, 9.196], [9.267, 10.259, 9.63], [2.648, 9.767, 10.034], [4.008, 9.13, 7.675], [3.55, 4.824, 9.371], [6.119, 5.39, 8.027], [0.86, 5.498, 9.096], [6.308, 1.189, 11.314], [7.108, 2.124, 14.23], [3.455, 10.267, 8.671], [2.364, 9.296, 12.671], [2.541, 10.418, 11.57], [6.698, 5.622, 6.476], [3.082, 10.198, 5.513], [9.951, 0.135, 11.009], [2.336, 0.606, 7.847], [6.864, 10.176, 11.256], [7.866, 4.524, 6.128], [3.946, 0.694, 11.774], [9.377, 0.523, 6.682], [7.292, 7.122, 6.12], [1.704, 3.716, 6.233], [3.676, 7.601, 5.38], [1.979, 0.696, 6.252], [1.498, 1.161, 11.807], [3.674, 5.454, 12.119], [3.804, 6.419, 7.56], [4.608, 0.813, 9.193], [4.134, 3.962, 12.255], [8.003, 4.142, 12.769], [8.884, 2.026, 6.229], [8.414, 7.812, 9.097], [9.402, 3.874, 8.139], [4.685, 5.792, 8.751], [0.396, 0.261, 6.104], [1.705, 3.357, 10.413], [5.326, 3.766, 13.361], [2.661, 4.949, 5.67], [9.754, 5.168, 9.044], [0.123, 4.007, 5.871], [6.985, 4.631, 15.241], [6.889, 3.728, 13.921], [5.733, 9.033, 11.13], [7.69, 7.411, 10.474], [7.172, 8.71, 6.552], [9.446, 4.599, 12.157], [4.594, 3.076, 10.919], [8.358, 9.813, 6.183], [4.127, 9.036, 6.059], [3.829, 6.07, 5.977], [2.122, 2.226, 5.676], [6.152, 7.422, 11.078], [4.854, 1.5, 10.701], [5.762, 9.239, 5.886], [9.73, 8.726, 9.297], [7.602, 2.662, 17.934], [9.912, 7.075, 17.53], [7.101, 4.495, 20.933], [3.561, 9.851, 23.004], [0.06, 5.97, 24.484], [1.808, 2.014, 24.107], [3.66, 9.168, 17.255], [7.057, 4.607, 23.014], [5.423, 8.406, 20.374], [1.81, 7.267, 24.112], [8.8, 6.017, 22.532], [7.062, 8.415, 24.538], [8.797, 0.766, 22.52], [0.059, 8.413, 24.534], [7.374, 7.459, 20.422], [0.059, 4.604, 23.009], [10.086, 7.244, 20.088], [1.255, 2.22, 19.485], [1.971, 5.824, 20.132], [5.312, 8.737, 22.723], [3.477, 9.474, 20.936], [1.808, 6.016, 22.528], [2.214, 8.142, 18.894], [2.369, 0.722, 20.303], [7.057, 3.162, 24.536], [7.059, 9.853, 23.004], [8.806, 3.491, 22.72], [8.485, 5.704, 20.377], [8.808, 8.737, 22.72], [0.058, 9.852, 23.005], [7.054, 0.72, 24.478], [8.961, 8.966, 18.328], [8.82, 8.939, 20.258], [0.26, 9.636, 20.84], [8.805, 2.016, 24.106], [5.307, 3.49, 22.722], [0.903, 4.193, 19.186], [5.31, 6.019, 22.53], [10.194, 4.548, 20.747], [2.781, 3.147, 12.847], [3.295, 2.238, 17.882], [-0.068, 8.302, 16.008], [3.561, 0.717, 24.477], [1.811, 3.487, 22.717], [0.059, 3.16, 24.529], [3.14, 6.23, 18.51], [5.306, 0.767, 22.518], [3.56, 8.412, 24.534], [5.154, 9.293, 18.675], [1.809, 8.737, 22.72], [8.479, 5.67, 18.375], [5.311, 7.266, 24.116], [4.596, 6.767, 19.743], [1.24, 8.702, 14.605], [5.307, 2.013, 24.107], [2.336, 9.83, 15.739], [4.899, 1.729, 17.033], [0.051, 0.719, 24.477], [8.42, 4.09, 16.937], [2.962, 4.215, 18.277], [1.492, 7.719, 20.641], [7.079, 9.922, 20.797], [2.22, 2.291, 16.229], [1.026, 5.968, 17.757], [7.056, 5.97, 24.494], [8.808, 7.267, 24.116], [3.556, 3.159, 24.536], [3.559, 4.604, 23.011], [1.806, 0.764, 22.524], [10.238, 9.157, 13.23], [3.559, 5.969, 24.486], [3.66, 7.19, 16.842], [1.686, 6.954, 11.629], [4.091, 1.12, 14.688], [9.325, 5.908, 16.028], [0.179, 0.877, 17.203], [8.371, 7.328, 14.161], [5.022, 9.412, 15.844], [6.385, 2.149, 20.294], [1.054, 4.55, 15.387], [6.894, 10.625, 17.26], [0.152, 3.484, 12.452], [9.325, 2.932, 15.342], [2.001, 6.979, 14.213], [3.839, 1.898, 20.026], [8.682, 0.322, 15.503], [4.57, 6.82, 14.507], [10.264, 3.633, 17.669]]}, "run_times": ["melt and quench of 2 cells with the learned potential PET-MAD, 64 runs (160 atoms): 2,282 to 7,462 s each on 4 vCPUs (AMD EPYC, Intel Xeon).", "r²SCAN relaxation, 126 runs (160 atoms): 100 to 864 s each on 16 vCPUs (AMD EPYC, Intel Xeon).", "HSE06 single point, 4 runs (160 atoms): 441 to 710 s each on 16 vCPUs (AMD EPYC, Intel Xeon)."]}